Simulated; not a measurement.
{"formula": "BaWO4", "space_group": "P2_1/c", "property": "lattice thermal conductivity", "of": {"temperature_K": 300}, "method": {"name": "the phonons' Boltzmann equation with three-phonon, four-phonon and isotope scattering, and wave-like tunnelling between branches, on forces from r²SCAN", "program": "The DFT code, phono3py 4.13 and FourPhonon 1.3, with our own scripts for the force constants", "known_error": "In our test of r²SCAN near 300 K on 44 crystals that are bonded in three dimensions, it lay typically 13% above single crystals' measured values and 50% above polycrystals', and one in ten was off by a factor of 2."}, "notes": ["The crystal is taken as perfectly ordered, and any mixing of its elements on one kind of site, as in a solid solution, would usually lower the conductivity, and greatly if their masses differ widely.", "The conductivity is a mean over directions, for the perfect lattice as it is at 0 K, whether or not that survives to this temperature.", "The force constants were fitted to the forces in 70 randomly displaced supercells, with Born charges found by perturbation theory with r²SCAN.", "The strongest bonds set the cubic forces' share, which says little of a loosely held atom.", "The carriers' medians are weighted by the heat that each mode carries, and that of the free path needn't be the product of the other two. These medians follow whichever modes still carry the heat, so more scattering can raise them.", "Branches are counted from the lowest at each wavevector.", "The phonons' mesh has 105 wavevectors, and a listed mode's share of the heat is that of all its equivalent wavevectors together. The modes nearest Γ also stand for the longer waves that the mesh misses, so their shares, and those of the lowest frequencies, depend on the mesh.", "Tunnelling between branches is in the conductivity, and is left out of the shares of the heat and of the medians.", "An element's sites are numbered in the order in which the structure lists them.", "Wavevectors q are in the reciprocal axes of the conventional cell.", "The values leave out spin–orbit coupling.", "The remaining notes are on the crystal's structure and ground state.", "A real form can lie above another if it is made at high pressure or temperature. DFT can also misrank two forms, as r²SCAN puts rutile above anatase, and hcp Co above bcc.", "In a wide-gap oxide of Ti, V, Nb, Ta, Mo or W, the gap in r²SCAN is typically 0 to 15% below the measured edge of absorption, by our tests."], "structure": {"cell": {"a": 7.513, "b": 7.168, "c": 14.758, "beta": 116.23}, "sites": [["Ba", "4e", -0.0002, 0.1539, 0.1574], ["Ba", "4e", 0.4969, 0.5633, 0.8536], ["W", "4e", 0.0112, 0.1563, 0.4186], ["W", "4e", 0.4269, 0.5546, 0.5838], ["O", "4e", 0.1237, 0.0736, 0.5746], ["O", "4e", 0.1437, 0.7515, 0.7056], ["O", "4e", 0.1606, 0.1358, 0.974], ["O", "4e", 0.1779, 0.0232, 0.3875], ["O", "4e", 0.2235, 0.7264, 0.5465], ["O", "4e", 0.3797, 0.0856, 0.1718], ["O", "4e", 0.374, 0.1885, 0.83], ["O", "4e", 0.4223, 0.635, 0.4464]], "relaxed_in": "r²SCAN", "starting_structure": "a calculated one from the Materials Project"}, "values": {"conductivity_W_per_m_K": 1.2, "conductivity_by_axis_W_per_m_K": {"a": 1.2, "b": 1.5, "c": 0.95}, "principal_conductivities_W_per_m_K": [0.76, 1.2, 1.5], "isotopically_pure_conductivity_W_per_m_K": 1.2, "conductivity_in_100_nm_grains_W_per_m_K": 1.0, "conductivity_by_axis_within_one_100_nm_grain_W_per_m_K": {"a": 1.1, "b": 1.3, "c": 0.86}, "frequency_below_which_heat_is_carried_in_100_nm_grains_cm-1": {"50%": 45, "90%": 339}, "percent_of_heat_by_the_lowest_three_branches_in_100_nm_grains": 42, "lattice_thermal_diffusivity_mm2_per_s": 0.54, "isochoric_heat_capacity_MJ_per_m3_K": 2.14, "heat_carriers": {"median_free_path_nm": 8.3, "median_speed_km_per_s": 1.7, "median_lifetime_ps": 4.3, "percent_of_heat_capacity_that_carries_half_the_heat": 1.1}, "frequency_below_which_heat_is_carried_cm-1": {"50%": 42, "90%": 315}, "percent_of_heat_by_frequency_cm-1": {"0 to 50": 62, "50 to 100": 18, "100 to 150": 6, "150 to 200": 2, "200 to 250": 2, "250 to 300": 2, "300 to 350": 2, "350 to 400": 3, "400 to 450": 1, "over 450": 4}, "percent_of_heat_by_branch": {"1": 16, "2": 21, "3": 10, "4": 6, "5": 11, "6": 1, "7 to 144": 35}, "modes_that_carry_the_most_heat": [{"branch": 2, "at": "q = (0, 1/7, 0)", "equivalent_wavevectors": 2, "frequency_cm-1": 16, "speed_km_per_s": 2.4, "lifetime_ps": 42, "percent_of_heat": 5.0}, {"branch": 5, "at": "q = (0, 0, 1/3)", "equivalent_wavevectors": 2, "frequency_cm-1": 33, "speed_km_per_s": 3.5, "lifetime_ps": 11, "percent_of_heat": 3.8}, {"branch": 3, "at": "q = (0, 1/7, 0)", "equivalent_wavevectors": 2, "frequency_cm-1": 28, "speed_km_per_s": 4.0, "lifetime_ps": 8.4, "percent_of_heat": 2.6}, {"branch": 2, "at": "q = (1/5, 0, −1/3)", "equivalent_wavevectors": 2, "frequency_cm-1": 23, "speed_km_per_s": 2.2, "lifetime_ps": 18, "percent_of_heat": 2.6}, {"branch": 2, "at": "q = (1/5, 1/7, 0)", "equivalent_wavevectors": 4, "frequency_cm-1": 30, "speed_km_per_s": 2.7, "lifetime_ps": 6.8, "percent_of_heat": 2.4}, {"branch": 1, "at": "q = (0, 1/7, 1/3)", "equivalent_wavevectors": 4, "frequency_cm-1": 20, "speed_km_per_s": 2.0, "lifetime_ps": 13, "percent_of_heat": 2.3}, {"branch": 2, "at": "q = (0, 1/7, 1/3)", "equivalent_wavevectors": 4, "frequency_cm-1": 24, "speed_km_per_s": 2.3, "lifetime_ps": 9.3, "percent_of_heat": 2.2}, {"branch": 5, "at": "q = (0, 1/7, 1/3)", "equivalent_wavevectors": 4, "frequency_cm-1": 40, "speed_km_per_s": 3.0, "lifetime_ps": 5.1, "percent_of_heat": 2.1}], "heat_capacity_weighted_anharmonic_linewidth_percent_of_frequency": 2.8, "cubic_forces_at_classical_thermal_displacements_percent_of_harmonic": 14, "four_phonon_percent_of_heat_carrying_phonons_scattering": 12, "tunnelling_percent_of_conductivity": 33}, "measured": ["Measured on BaWO4 (I41/a): thermal conductivity 3 W/(m K) (single crystal, 298 K).", "Measured on BaWO4 (I41/a): thermal conductivity 2.324 W/(m K) (single crystal, in the basal plane, 323.15 K, laser flash diffusivity with measured specific heat and density).", "Measured on BaWO4 (I41/a): thermal conductivity 2.256 W/(m K) (single crystal, along c, 323.15 K, laser flash diffusivity with measured specific heat and density).", "Measured on BaWO4 (I41/a): thermal conductivity 2.32 W/(m K) (in the basal plane, at 323 K, by the laser flash method, on a single crystal)."], "ground_state": {"method": "r²SCAN", "program": "dft", "energy_above_hull_meV_per_atom": 35, "magnetic_order": "none"}, "notes_on_the_results": {"notes": ["The direction of the lowest principal value lies 13° from the normal to a and b.", "The conductivity would be 10% higher without four-phonon scattering, and unchanged in the relaxation-time approximation.", "Our own correction for the longest sound waves, which phono3py's mesh samples poorly, gives 10% of the conductivity.", "The grains' walls are taken to scatter every phonon. The conductivity in grains includes 0.38 W/(m K) of tunnelling, which was calculated again with the walls' scattering added to the modes' widths. The values by axis within one grain include tunnelling.", "Tunnelling isn't calculated again for the mean values without four-phonon scattering and with one isotope of each element, but is held at 0.38 W/(m K).", "By the fitted force constants, the lowest optical mode at Γ is 33 cm⁻¹, moving the atoms mostly along a, with 50% of its kinetic energy on W (31% on W2 and 19% on W1), 34% on Ba (20% on Ba2 and 14% on Ba1) and 15% on O; and the lowest mode of the waves that double the cell, at q = (0, 0, 1/2), is 19 cm⁻¹, with 45% of its kinetic energy on W (23% on W2 and 22% on W1), 38% on Ba (19% on Ba1 and 19% on Ba2) and 16% on O. Under 40 cm⁻¹ the fit can be off by tens of cm⁻¹, and can hide a weak instability. A mode can be low because its atoms are heavy, so these shares needn't show which atom is held most loosely.", "A separate calculation of its harmonic spectrum, by frozen waves, found no imaginary mode at its own wavevectors.", "The remaining notes are on the crystal's structure and ground state.", "The crystal lies 35 meV per atom above another structure of this formula, one from the Materials Project in space group I4_1/a."]}, "run_times": {"this_property": ["Drawing of randomly displaced supercells: 7 s on 4 vCPUs (AMD EPYC).", "r²SCAN single point, 74 runs: from 10 s (144 atoms, 2 k-points) to 2.3 min (240 atoms, 6 k-points) on 16 vCPUs (AMD EPYC), summing to 41 min.", "r²SCAN DFPT permittivity and Born charges with their ground state (48 atoms, 18 k-points, further k-points of its own for the field's response): 41 s on 16 vCPUs (AMD EPYC).", "phono3py and FourPhonon, phonon Boltzmann transport with three-phonon scattering and randomly sampled four-phonon processes, after a fit of force constants to given forces (48 atoms, 105 three-phonon q-points): 21 min on 16 vCPUs (AMD EPYC).", "Together these used 17 vCPU-hours."]}}